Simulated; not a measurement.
{"property": "XPS core-level shifts at a defect", "host": "zinc-blende GaAs", "formula": "GaAs", "space_group": "F-43m", "defect": "a vacancy of As next to a vacancy of Ga", "symbol": "v_As–v_Ga(0)", "charge": 0, "series": ["Core-level shifts of the host's atoms around native defects in zinc-blende GaAs"], "method": "Every value is calculated by DFT, and not measured, in the plane-wave PAW program VASP 6.6.1. The cell has 216 sites, on a lattice from r²SCAN in our DFT code, with one mean-value k-point, a cutoff of 410 eV, a finer grid for the density than usual and the PAW files As_GW and Ga_GW. The Ga that gets a hole has Ga_d_GW instead, whose d shell is in the valence, both with the hole and without, but not in the relaxation or the table of atoms. The start is the lowest state of this charge in an earlier search of many sites, shapes and spins, in r²SCAN and HSE06. Its relaxation is in the meta-GGA r²SCAN, as a closed shell. That state's bonds, charges and core levels are used to choose at most three atoms, within 5.5 Å of the defect. On that structure, r²SCAN, the screened hybrid HSE06 and the GGA PBEsol give each one's binding energy as the difference of two total energies (ΔSCF), without and with a whole core hole. Its electron leaves the cell, the valence electrons relax, and the atoms and the other core electrons are held. The hole has no spin, and there is no spin–orbit coupling. Such an energy holds a constant of the PAW file, so only its shift is given, from a reference in the same supercell. Our own code aligns each cell with the perfect one by its far atoms' core levels, and takes out the potential of a charged defect's images, as Kumagai and Oba's point charges (Phys. Rev. B 89, 195205) in the crystal's calculated static permittivity. Bader charges are from critic2, with the smooth valence density summed in the whole density's basins, so they can differ from all-electron ones. The warm-ups start from neutral atoms' density, which in a charged cell draws a harmless warning from VASP's mixer (BRMIX).", "definitions": "A positive shift is to a higher binding energy. It's that between two peaks of one sample, with one Fermi level, in the limit of few defects. A defect that moves the Fermi level also moves all the peaks together, which isn't counted. A charged defect's own potential is counted, with no screening by free carriers or by a nearby defect of the other sign. The initial-state part is from the Kohn–Sham core level in the ground state, and the screening part is the rest, which is negative where the electrons screen the hole better than at the reference. The final state is the one that an SCF with a closed shell reached, and there are no satellites, widths or intensities. Few atoms lie beside a dilute defect, so a shift doesn't show that its peak could be seen. A small v is a vacancy.", "lab_check": "This method missed its lab check, whose mark was a mean miss of 25%. On 36 shifts of a host's atom with one or two known bonds changed, r²SCAN's mean miss was 0.63 eV, or 56% of the measured shifts' mean size (59% in HSE06 and 52% in PBEsol). Of the 34 that were measured at 0.3 eV or more, it gave 33 the right sign and 1 almost no shift, but it gave the smaller shift of Si–H in silicon the wrong sign. All are lines of O, C, Si, Ge or As, so no metal's line was checked, and none was measured at a lone defect in a bulk crystal. They are of the same bond at a surface, at an interface or in a film, where its strain, screening and charge differ. Our shift was too large in 13 of the 14 where our defect was charged (mostly O–H), and too small in 15 of the 22 where it was neutral. On 6 shifts between two forms of a guest, mostly in heavily doped or implanted samples, r²SCAN's mean miss was 2.55 eV (89%), with every sign right. Most of that miss is from two shifts in SiO₂ between forms of opposite charge, which it made about 2.5 times too large.", "known_error": "In our tests in r²SCAN, a cell about twice as large moved 35 shifts at 16 charged defects by a mean 0.02 eV (1.5% of their mean size) and at most 0.08, and 12 shifts at 6 neutral ones by a mean 0.04 eV (6%) and at most 0.15, at a deep defect in silicon. A cutoff of 600 eV with harder PAW files for the light elements moved 20 shifts by a mean 0.01 eV (0.7%). Like atoms' core levels in the perfect cells differ by up to 0.04 eV, and mostly by under 0.01, so a shift of under 0.1 eV means little. Searching 61 defects again, with three times the random moves, found a lower state at 7 of their 183 stable charges (4%).", "notes": ["With one k-point, atoms that should be alike beside a deep defect in silicon can differ in their places and shifts, and the most shifted of them is the one given. This host's narrow gap probably gives it the same error.", "This PAW file for As freezes the shallow 3d shell that holds the hole, which can put its shifts off, above all beside O or F. "], "lines": [{"line": "As 3d", "atom": "As3", "which": "the As whose bonds the defect changes most, or one of several such, which is on or near a site of its own, 2.2 Å from the nearest part of the defect", "neighbours_in_r²SCAN": "3 Ga at 2.41 to 2.44 Å", "Bader_charge_in_r²SCAN_e": -0.52, "against": "the line of As in the perfect crystal", "shift_eV": {"r²SCAN": -0.76, "HSE06": -0.77, "PBEsol": -0.67}, "agreement_between_methods": "The three methods agree on the sign. They span 0.10 eV, or 14% of their mean size.", "parts_in_r²SCAN_eV": {"initial_state": -0.74, "screening": -0.02}, "alignment_and_images_included_in_r²SCAN_eV": -0.09, "reference_sites_in_r²SCAN": [{"neighbours": "4 Ga at 2.45 Å", "Bader_charge_e": -0.67}]}, {"line": "Ga 2p", "atom": "Ga6", "which": "the Ga whose bonds the defect changes most, or one of several such, which is on or near a site of its own, 3.0 Å from the nearest part of the defect", "neighbours_in_r²SCAN": "3 As at 2.39 to 2.40 Å", "Bader_charge_in_r²SCAN_e": 0.62, "against": "the line of Ga in the perfect crystal", "note": "With the hole the lowest empty level lies only 0.11 eV in r²SCAN and 0.05 eV in PBEsol above the highest filled one, at this k-point. So some charge may have fallen towards that hole, or another final state may lie close by, and this shift is less sure.", "shift_eV": {"r²SCAN": 0.64, "HSE06": 0.72, "PBEsol": 0.57}, "agreement_between_methods": "The three methods agree on the sign. They span 0.15 eV, or 23% of their mean size.", "parts_in_r²SCAN_eV": {"initial_state": 0.68, "screening": -0.04}, "alignment_and_images_included_in_r²SCAN_eV": -0.09, "reference_sites_in_r²SCAN": [{"neighbours": "4 As at 2.45 Å", "Bader_charge_e": 0.67}]}, {"line": "As 3d", "atom": "As16", "which": "of the As at and around the defect, the one with the largest positive initial-state shift, which is on or near a site of its own, 4.0 Å from the nearest part of the defect", "neighbours_in_r²SCAN": "4 Ga at 2.40 to 2.50 Å", "Bader_charge_in_r²SCAN_e": -0.67, "against": "the line of As in the perfect crystal", "shift_eV": {"r²SCAN": 0.31, "HSE06": 0.32, "PBEsol": 0.26}, "agreement_between_methods": "The three methods agree on the sign. They span 0.06 eV, or 20% of their mean size.", "parts_in_r²SCAN_eV": {"initial_state": 0.33, "screening": -0.02}, "alignment_and_images_included_in_r²SCAN_eV": -0.09, "reference_sites_in_r²SCAN": [{"neighbours": "4 Ga at 2.45 Å", "Bader_charge_e": -0.67}]}], "structure_in_r²SCAN": {"shape": "A 4-fold site of Ga is empty. A 4-fold site of As is empty. The two empty sites are 2.45 Å apart.", "largest_force_eV_per_Å": 0.02, "triplet_above_the_closed_shell_at_this_structure_and_k_point_eV": 0.98, "nearest_and_most_shifted_atoms": {"columns": "atom, x, y and z (Å from the defect's middle), Bader charge (e), and initial-state shift (eV; As 3d and Ga 2p) from its own site in the perfect crystal, or for one of the defect's own atoms from its reference. The initial-state shifts of Ga are rough here, with the d shell frozen, which has moved them by up to 0.6 eV, or more than their size", "rows": ["As1 -1.943 1.942 -0.548 -0.52 -0.73", "As2 -1.956 -0.555 1.940 -0.52 -0.74", "As3 0.555 1.956 1.940 -0.52 -0.74", "Ga4 2.402 1.051 -2.405 +0.61 +0.72", "Ga5 -1.051 -2.402 -2.405 +0.61 +0.72", "Ga6 2.405 -2.405 1.049 +0.62 +0.75", "Ga7 -3.451 3.450 0.636 +0.65 -0.29", "Ga8 -0.630 3.454 3.453 +0.64 -0.30", "Ga9 -3.454 0.630 3.453 +0.64 -0.30", "Ga10 -0.839 -2.008 3.514 +0.64 -0.22", "Ga11 2.008 0.839 3.515 +0.64 -0.22", "Ga12 -0.833 3.517 -2.007 +0.64 -0.22", "Ga13 -3.517 0.833 -2.008 +0.64 -0.22", "Ga14 2.016 3.524 0.832 +0.64 -0.23", "Ga15 -3.523 -2.016 0.832 +0.64 -0.23", "As16 3.550 -0.724 -3.550 -0.67 +0.33", "As17 0.725 -3.550 -3.550 -0.67 +0.33"]}, "primitive_cell_Å": ["2.8340 -2.8341 0.0000", "-2.8340 0.0000 -2.8340", "2.8340 2.8341 0.0000"], "supercell_matrix": [[3, 6, 3], [3, 0, 3], [3, 0, -3]], "nearest_image_Å": 17}, "run_times": ["r²SCAN relaxation in VASP, with core levels and a triplet's single point (214 atoms): 1,447 s on 16 vCPUs (AMD EPYC).", "r²SCAN relaxation of the perfect cell in VASP, with core levels (216 atoms): 655 s on 16 vCPUs (AMD EPYC).", "r²SCAN single point in VASP, and its Bader charges in critic2, 2 runs (214 to 216 atoms): 753 to 976 s each on 16 vCPUs (AMD EPYC, Intel Xeon).", "r²SCAN single points without a core hole and with each, in VASP, from a semilocal warm-up, 4 runs (214 to 216 atoms): 730 to 1,857 s each on 16 vCPUs (AMD EPYC).", "HSE06 single point without a core hole, in VASP, from a semilocal warm-up, 4 runs (214 to 216 atoms): 1,531 to 2,547 s each on 16 vCPUs (AMD EPYC).", "HSE06 single point with a core hole, in VASP, from a semilocal warm-up, 5 runs (214 to 216 atoms): 1,370 to 2,286 s each on 16 vCPUs (AMD EPYC, Intel Xeon).", "PBEsol single points without a core hole and with each, in VASP, from a semilocal warm-up, 4 runs (214 to 216 atoms): 564 to 751 s each on 16 vCPUs (AMD EPYC).", "PBEsol single point without a core hole, in VASP, from a semilocal warm-up (216 atoms): 140 s on 16 vCPUs (Intel Xeon)."]}